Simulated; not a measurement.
{"formula": "LiIn4Cl5", "space_group": "I4/m", "property": "relaxed structure and formation energy", "method": {"name": "r²SCAN+rVV10", "program": "dft"}, "notes": ["The hull is built from a list of measured and predicted phases of these elements, in the same method. Most of those were relaxed by a learned potential and then loosely by DFT, which in a few left the potential's cell as it was.", "A label such as Cl1 counts that element's sites, in the structure's order.", "The formation energy is relative to bcc Li, fcc In and Cl₂ molecules.", "Our list of phases has no other structure of this formula, so none was compared.", "The gap of a halide in r²SCAN+rVV10 is typically 25 to 35% too narrow, by our tests."], "values": {"formation_energy_eV_per_atom": -1.202, "energy_above_hull_meV_per_atom": 31, "cohesive_energy_eV_per_atom": 3.08, "band_gap_eV": 2.05, "gap_is_direct": false, "least_direct_gap_eV": 2.09, "density_g_per_cm3": 4.09, "volume_Å3_per_atom": 26.1, "magnetic_order": "none", "dimensions_of_bonding": 3, "is_polar": false, "nearest_neighbours_Å": {"Li–Cl": 2.48, "In–Cl": 2.85}, "neighbours": {"Li": "6 Cl (4 at 2.48 and 2 at 2.52 Å) [LiCl₆ octahedron]", "In": "4 Cl (1 at 2.85, 2 at 2.94 and 1 at 3.10 Å) [InCl₄, all to one side, with angles of 72, 105 and 118°]", "Cl1": "2 Li at 2.52 Å (180° apart) and 4 In at 3.10 Å", "Cl2": "1 Li at 2.48 Å and 3 In (1 at 2.85 and 2 at 2.94 Å)"}, "shortest_distances_of_other_pairs_Å": {"In–In": 3.95, "Li–In": 3.99}, "lowest_mixture_of_other_formulas": [{"formula": "In7Cl9", "space_group": "Pa-3", "share_of_atoms": 0.711, "formation_energy_eV_per_atom": -1.137, "structure_is_from": "the Materials Project"}, {"formula": "LiCl", "space_group": "Fm-3m", "share_of_atoms": 0.2, "formation_energy_eV_per_atom": -2.126, "structure_is_from": "the Materials Project"}, {"formula": "In", "share_of_atoms": 0.089}], "energy_above_that_mixture_meV_per_atom": 31}, "structure": {"cell": {"a": 10.171, "c": 5.045}, "sites": [["Li", "2a", 0, 0, 0], ["In", "8h", 0.2019, 0.4382, 0], ["Cl", "2b", 0, 0, 0.5], ["Cl", "8h", 0.1586, 0.8147, 0]], "relaxed_in": "r²SCAN+rVV10", "before_relaxation": {"source": "a calculated one from the Alexandria database", "space_group": "I4", "cell": {"a": 9.78, "c": 6.043}, "sites": [["Li", "2a", 0, 0, 0], ["In", "8c", 0.0894, 0.3112, 0.5593], ["Cl", "2a", 0, 0, 0.5875], ["Cl", "8c", 0.1194, 0.2321, 0.0599]]}}, "notes_on_the_results": {"notes": ["DFT reaches this structure both by itself and after a learned potential has taken the relaxation's first steps. No distortion of lower symmetry was looked for, except any that an order of spins or orbitals brings, so the crystal may be unstable against one.", "The crystal's relaxation began in space group I4 with 10 atoms in the primitive cell, and ended within 0.03 Å of the higher symmetry of space group I4/m.", "Through its 6 Cl, Li shares edges with 8 In, and corners with 2 Li (Li–Cl–Li 180°) and 4 In. Through its 4 Cl, In shares edges with 2 Li and 2 In, and corners with 1 Li and 5 In (In–Cl–In 90 to 180°).", "No moments survive from a start with parallel spins.", "The band gap is indirect, from a point near k = (0.34, 0.09, 0) to Γ. At their nearest, the two edges' k-points lie 0.22 Å⁻¹ apart. The least direct gap lies at Γ. Here k is in the reciprocal axes of the conventional cell."], "on_the_method": {"known_error": "On compounds with a large volume per atom in our tests, it missed measured formation enthalpies by 0.06 eV per atom and volumes by 1.7% on average. Its competing phases and elements may have used any of our builds. Put on one zero, their energies agreed within 0.13 meV per atom in nine of ten, but about one magnetic run in fifty ended in another state."}}, "run_times": {"relaxation_and_ground_state": ["The learned potential PET-MAD, first guess at the structure, which DFT may not use (10 atoms): 15 s on 4 vCPUs (Intel Xeon).", "r²SCAN+rVV10 single point, 2 runs (10 atoms, spin-polarised): 18 s (32 k-points) and 20 s (45 k-points) on 4 vCPUs (Intel Xeon).", "r²SCAN+rVV10 relaxation, 4 runs (10 atoms): from 9 s (45 k-points, 2 steps) to 39 s (45 k-points, 9 steps) on 4 vCPUs (Intel Xeon), summing to 89 s.", "r²SCAN+rVV10 relaxation (10 atoms, 160 k-points, 2 steps): 9 s on 16 vCPUs (Intel Xeon).", "r²SCAN+rVV10 single point with band energies, 2 runs (10 atoms, 45 k-points): 10 s (bands at 4 k-points) and 21 s (bands at 34 k-points) on 4 vCPUs (Intel Xeon).", "Together these used 14 vCPU-minutes."]}}